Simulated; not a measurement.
{"formula": "Ho3InN", "space_group": "Pm-3m", "property": "Bader charges", "method": {"name": "r²SCAN, with Bader's analysis of the density", "program": "our DFT code", "known_error": "In our tests on ten compounds of lanthanides with 4f in the core, our DFT code's charge on the lanthanide was 0.03 to 0.08 e higher than VASP's, and no other element's differed by more."}, "notes": ["A Bader charge is not an oxidation state: in a salt it's usually smaller, and in an alloy it also counts how the atoms share the space.", "Our own script averages the atoms' charges, and gives any maximum of the density on a bond between two like atoms of a non-metal or metalloid to those atoms.", "Electrons between the atoms, as in an electride, count as an atom's unless the density has a maximum there.", "The remaining notes are on the crystal's structure and ground state.", "Ho is calculated as trivalent, with its 4f electrons held in the core, so their moment and levels are left out. Its PAW file is pslibrary's, regenerated with an added f projector that was set by agreement with VASP."], "structure": {"cell": {"a": 4.76}, "sites": [["Ho", "3c", 0, 0.5, 0.5], ["In", "1a", 0, 0, 0], ["N", "1b", 0.5, 0.5, 0.5]], "relaxed_in": "r²SCAN", "starting_structure": "a measured one from the Crystallography Open Database"}, "values": {"mean_charges_e": {"Ho": 1.39, "In": -2.17, "N": -2.01}, "mean_basin_volumes_Å3": {"Ho": 17.9, "In": 39.5, "N": 14.5}}, "ground_state": {"method": "r²SCAN", "program": "our DFT code", "energy_above_hull_meV_per_atom": 0, "magnetic_order_without_4f_moments": "none"}, "run_times": {"this_property": ["Our DFT code, r²SCAN single point with Bader charges (5 atoms, 864 k-points): 9 s on 4 vCPUs (AMD EPYC)."]}}